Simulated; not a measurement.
{"formula": "K2SrAcO4", "space_group": "P2/m", "property": "plasma frequency and Fermi velocity", "method": {"name": "r²SCAN", "program": "The DFT code and BoltzTraP2 26.3.1", "known_error": "In our tests on 28 metals, its plasma frequencies missed the measured ones by 13% in the median and were mostly too high, most of all in the magnets Fe and FeSn, at 1.7 and 2.6 times the measured."}, "notes": ["BoltzTraP2 interpolated the bands from 994 irreducible k-points. The sums over the Fermi surface are at 300 K, without spin–orbit coupling. The plasma frequency is Drude's, unscreened. All electrons are taken to have one mean free path λ, which isn't calculated. Correlations that make electrons heavier are left out.", "These are the figures of the magnetic order that is given, and can change much with that order.", "The remaining notes are on the crystal's structure and ground state.", "r²SCAN can give a metal moments that are too large, or that the real one lacks, and can choose the wrong order."], "caution": "The crystal's structure or ground state is in some doubt; see the notes after the results.", "structure": {"cell": {"a": 6.426, "b": 3.817, "c": 6.577, "beta": 107.89}, "sites": [["K", "1a", 0, 0, 0], ["K", "1e", 0.5, 0.5, 0], ["Sr", "1f", 0, 0.5, 0.5], ["Ac", "1g", 0.5, 0, 0.5], ["O", "2m", 0.2481, 0, 0.7035], ["O", "2n", 0.27, 0.5, 0.2958]], "relaxed_in": "r²SCAN", "starting_structure": "a calculated one from the Alexandria database"}, "values": {"plasma_frequency_eV": 0.61, "rms_fermi_velocity_1e5_m_per_s": 0.81, "resistivity_times_mean_free_path_1e-16_ohm_m2": 118, "lowest_plasma_frequency_eV": 0.42, "highest_plasma_frequency_eV": 0.74, "resistivity_times_mean_free_path_along_best_axis_1e-16_ohm_m2": 85.7, "resistivity_times_mean_free_path_along_worst_axis_1e-16_ohm_m2": 204, "spin_polarisation_of_current_percent": -99}, "ground_state": {"method": "r²SCAN", "program": "dft", "energy_above_hull_meV_per_atom": 70, "magnetic_order": "ferromagnetic", "kind_of_order_is_decided_in_this_method": false}, "notes_on_the_results": {"notes": ["The plasma frequency is 0.74 eV at 19° from a, 0.62 along b and 0.42 at 19° from the normal to the ab plane, with a root mean square of 0.61.", "The resistivity times λ is 85.7 × 10⁻¹⁶ Ω m² at 15° from [10−1], 114 along b and 204 at 13° from [101], with a harmonic mean of 118.", "The mean plasma frequency is 0.04 eV for the majority spin and 0.61 eV for the minority spin, which add in squares. In these sums the two spins have 0.00 and 0.42 states per eV and atom. With one relaxation time, the current's spin polarisation is 99%, in favour of the minority spin.", "The remaining notes are on the crystal's structure and ground state.", "The magnetic order is undecided, since the lowest states are too close to rank with confidence.", "The crystal's carriers and moments are those of holes in its anions' p bands. A functional without exact exchange spreads such holes too far, and so can a hybrid on the same symmetric structure. A real crystal would probably trap them, on single anions or in bonds between two, and not be a magnetic metal."]}, "run_times": {"this_property": ["r²SCAN single point with band energies, 5 runs (8 atoms, 640 k-points, spin-polarised): from 51 s (bands at 144 k-points) to 1.7 min (bands at 994 k-points) on 16 vCPUs (Intel Xeon), summing to 6.1 min.", "BoltzTraP2, band interpolation and Boltzmann transport, 3 runs (8 atoms, 7 bands): from 4 s (144 irreducible k-points) to 9 s (994 irreducible k-points) on 4 vCPUs (AMD EPYC), summing to 17 s.", "Together these used 98 vCPU-minutes."]}}